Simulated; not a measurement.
{"formula": "Ca3Ag2Zn", "space_group": "P4/mmm", "property": "surface energy and work function", "of": {"face": "(0 0 1)", "terminations": ["Ca, with Zn at 1.80 Å beneath it as cut", "Ag, with Ca at 1.86 Å and Ag at 3.71 Å beneath it as cut"]}, "method": {"name": "r²SCAN on a slab", "program": "dft", "known_error": "In our r²SCAN tests, work functions were 0.2 eV too low on average and up to 0.7 (37 faces of 16 crystals), and five elements' mean surface energies within 21% of measurement; compounds' are untested."}, "notes": ["The surface stress is rough: in our test on one face of a metal, it went from 0.8 to 1.9 N/m with the mesh and the thickness.", "The cut breaks 29.7 Ca–Ag (3.19 Å) and 7.4 Ca–Ca (3.72 Å) bonds per nm², for the two new faces together.", "The slab's two sides differ, so its energy and stress are their means, and any pair of numbers is in the order of the terminations.", "The slab is bare and stoichiometric. A learned potential (PET-OMat) chose its cut and starting positions, from which r²SCAN relaxed it, with its middle held. A reconstruction may have been missed, and no other thickness was tried."], "values": {"mean_surface_energy_J_per_m2": 0.8, "work_function_eV": [3.05, 3.92], "mean_tensile_surface_stress_averaged_over_directions_N_per_m": 0.2, "outer_atoms_move_out_from_slab_middle_A": [{"Ca": -0.05}, {"Ag": -0.2}]}, "structure": {"cell": {"a": 3.669, "c": 11.05}, "sites": [["Ca", "1a", 0, 0, 0], ["Ca", "2g", 0, 0, 0.3366], ["Ag", "2h", 0.5, 0.5, 0.1681], ["Zn", "1d", 0.5, 0.5, 0.5]], "relaxed_in": "r²SCAN", "starting_structure": "a calculated one from the Alexandria database", "slab": {"atoms": 6, "thickness_A": 11.0, "surface_cell": {"a": 3.67, "b": 3.67, "gamma": 90.0}}}, "ground_state": {"method": "r²SCAN", "program": "dft", "energy_above_hull_meV_per_atom": 37, "magnetic_order": "none"}, "notes_on_the_results": {"notes": ["Another cut of this face gives 0.84 J/m², as the mean of its two sides."]}, "run_times": {"this_property": ["The learned potential PET-OMat, first guess at the structure, which DFT may not use (6 atoms): 11 s on 4 vCPUs (AMD EPYC).", "The learned potential PET-OMat, screening and relaxations of candidate slabs, 3 runs (at most 112 atoms): from 18 s (1 face) to 3.7 min (14 faces) on 16 vCPUs, summing to 5.0 min.", "r²SCAN relaxation in a fixed cell, 3 runs (cell with vacuum): from 29 s (30 atoms, 30 k-points, 4 steps) to 2.4 min (48 atoms, 20 k-points, 5 steps) on 16 vCPUs, summing to 4.3 min.", "r²SCAN relaxation in a fixed cell, 2 runs (6 atoms, 100 k-points, cell with vacuum, 3 steps): 29 to 30 s each on 4 vCPUs (AMD EPYC).", "r²SCAN single point, 4 runs: from 15 s (12 atoms, 810 k-points) to 1.9 min (30 atoms, 60 k-points, cell with vacuum) on 16 vCPUs, summing to 4.2 min.", "r²SCAN single point, 5 runs (6 atoms): from 27 s (225 k-points, cell with vacuum) to 1.7 min (1,500 k-points) on 4 vCPUs, summing to 4.2 min.", "Together these used 4.0 vCPU-hours.", "These runs were for 5 cuts of its faces together."]}}